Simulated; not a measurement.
{"formula": "Rb4CaCd3F12", "space_group": "Im-3m", "property": "band gap", "method": {"name": "HSE06, without phonons or spin–orbit coupling, but for the values that name the coupling", "program": "dft"}, "notes": ["Whether the gap is direct is left open, since the calculated cell is nearly 4 copies of a smaller one, whose bands it folds together."], "structure": {"cell": {"a": 8.847}, "sites": [["Rb", "8c", 0.25, 0.25, 0.25], ["Ca", "2a", 0, 0, 0], ["Cd", "6b", 0, 0.5, 0.5], ["F", "12d", 0.25, 0, 0.5], ["F", "12e", 0.2506, 0, 0]], "relaxed_in": "r²SCAN", "starting_structure": "a calculated one from the Alexandria database"}, "values": {"band_gap_eV": 5.76, "gap_type": null, "least_direct_gap_eV": null, "band_gap_with_spin_orbit_eV": 5.75}, "ground_state": {"method": "r²SCAN", "program": "dft", "energy_above_hull_meV_per_atom": 0, "band_gap_eV": 4.5, "magnetic_order": "none"}, "notes_on_the_results": {"notes": ["The gap with spin–orbit coupling is HSE06's, less the 0.01 eV that the coupling takes from the gap in r²SCAN on this structure."], "on_the_method": {"known_error": "In our tests on ten ionic halides to which it gave 4 to 6 eV, HSE06 was 1.1 to 2.6 eV narrower than the measured band gap."}}, "run_times": {"this_property": ["HSE06 single point with band energies (20 atoms, 3×3×3 k-mesh, bands at 2 k-points): 31 s on 16 vCPUs (Intel Xeon).", "r²SCAN+SOC single point with band energies (20 atoms, 3×3×3 k-mesh, with a search for the band edges over many further k-points): 8 s on 16 vCPUs (Intel Xeon).", "Together these used 10 vCPU-minutes.", "Of these, the runs added for a study of the band edges with spin–orbit coupling (methods run: r²SCAN+SOC) used 2.1 vCPU-minutes.", "A calculation may also rest on runs that weren't added for it."]}}